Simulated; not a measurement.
{"formula": "Ti5Te", "space_group": "P-62m", "property": "magnetic ground state among collinear orders", "method": {"name": "r²SCAN", "program": "dft", "known_error": "On metals with no moment on V to Ni or in an f shell in our tests, it told rightly whether a magnet has a net moment or is an antiferromagnet in 4 of 7, gave moments to 7 of 18 that have no magnetic order, and made weak magnets' moments several times too large. Its competing phases and elements may have used any of our builds. Put on one zero, their energies agreed within 0.13 meV per atom in nine of ten, but about one magnetic run in fifty ended in another state."}, "notes": ["The moments are spins alone, and a site's is that within a sphere whose radius is about 0.4 of its atom's shortest bond.", "A label such as Ti1 counts that element's sites, in the structure's order.", "The values with spin–orbit coupling rest on a further run, with no atom moved and the spins started along c. All the others leave it out.", "The polarisation is averaged over about 0.1 eV."], "caution": "Some of these results are doubtful; see the notes after them.", "values": {"magnetic_order": "ferrimagnetic", "kind_of_order_is_decided_in_this_method": false, "net_moment_μB_per_formula_unit": 0.13, "magnetisation_T": 0.015, "site_moments_μB": {"Ti1": -0.06, "Ti2": 0.07}, "spin_polarisation_at_fermi_level_percent": 3, "with_spin_orbit": {"sizes_of_spin_moments_μB": {"Ti": 0.11}, "net_spin_moment_μB_per_formula_unit": 0.1}, "without_it_on_the_same_k_points": {"sizes_of_spin_moments_μB": {"Ti": 0.11}, "net_spin_moment_μB_per_formula_unit": 0.1}, "list_of_orders": [{"order": "weak moments", "energy_meV_per_magnetic_atom": 0}, {"order": "no moments", "energy_meV_per_magnetic_atom": 0.7}]}, "structure": {"cell": {"a": 5.057, "c": 4.768}, "sites": [["Ti", "2c", "1/3", "2/3", 0], ["Ti", "3g", 0.3212, 0, 0.5], ["Te", "1a", 0, 0, 0]], "relaxed_in": "r²SCAN", "starting_structure": "a calculated one from the Open Quantum Materials Database"}, "ground_state": {"method": "r²SCAN", "program": "dft", "energy_above_hull_meV_per_atom": 151}, "notes_on_the_results": {"notes": ["By their coarse meshes of k-points, the list's energies can be several meV off.", "The magnetic order is undecided, since the lowest states are too close to rank with confidence. The values are for one of them. Spins are parallel out to 2.92 Å, and opposed in all of the Ti1–Ti2 pairs at 2.94 Å and in none of the Ti2–Ti2 pairs at 2.97 Å. The pairs that Te bridges at over 140° are Ti–Te–Ti at 5.54 Å (147°) and 5.84 Å (180°), all parallel. DFT often gives a metal weak moments that the real one lacks, so this one's may not be real.", "No state is clearly lower than this one, of those found from seven collinear starts. The list's distances and energies, per Ti, are from rougher runs with fewer k-points, on the structure relaxed from parallel spins. With the two compared states relaxed and with the full k-points, the best other state whose large spins aren't parallel, which has no moments, lies 0.2 meV per Ti higher. One rougher run, whose opposed spins are slight within the atomic spheres, ended 0.2 meV per Ti above parallel spins, and isn't counted among the other states."]}}